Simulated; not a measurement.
{"formula": "BiIn2Se4I", "space_group": "Pnma", "property": "phonon spectrum", "method": {"name": "harmonic phonons by finite displacements in r²SCAN+rVV10", "program": "The DFT code for the forces and phonopy 4.13 for the interpolation, with our own scripts for the force constants and sums", "known_error": "In our tests of r²SCAN on insulators without moments, the highest optical frequency at Γ, without any longitudinal shift, was typically 1.3% from the measured one (91 crystals) and the entropy at 298 K 1.2% (62), with nine in ten within about 6 and 4%, but one soft polar mode was 30% too low."}, "notes": ["The force constants are from frozen waves at 8 distinct wavevectors, on a superlattice that is at least 8 Å across.", "The LO–TO splitting is from Born charges and ε∞ found by perturbation theory with r²SCAN.", "The optical frequencies at Γ are without the shift of the longitudinal modes.", "The sums over the modes are given whether or not the crystal survives to each temperature, and leave out anharmonicity and thermal expansion.", "An instability between the calculated wavevectors could be missed, as could a weak one to a uniform strain.", "The Debye temperature is that of a Debye spectrum with the same mean frequency, and can lie far from the usual one, which rests on the sound waves.", "Wavevectors q are in the reciprocal axes of the conventional cell.", "The vibrations are calculated without spin–orbit coupling, which can shift them with such heavy atoms.", "The remaining notes are on the crystal's structure and ground state.", "Without spin–orbit coupling, the gap in r²SCAN+rVV10 of a compound of Pb, Bi or Po can be far wider than the real one, as it is in PbTe and Bi₂Te₃.", "With spin–orbit coupling a gap in r²SCAN+rVV10 is usually too narrow, so it needn't be nearer the real one than the gap without."], "caution": "Some of these results are doubtful; see the notes after them.", "values": {"has_imaginary_modes": false, "highest_frequency_cm-1": 225, "optical_frequencies_at_gamma_cm-1": [20, 20, 25, 29, 29, 30, 31, 32, 32, 35, 35, 35, 35, 36, 37, 38, 38, 41, 42, 46, 50, 51, 53, 53, 58, 61, 61, 61, 63, 64, 66, 66, 66, 71, 74, 74, 75, 75, 77, 92, 96, 98, 101, 106, 106, 108, 111, 111, 118, 133, 133, 137, 137, 140, 141, 141, 142, 144, 144, 150, 150, 153, 153, 160, 160, 161, 162, 164, 166, 171, 172, 173, 173, 182, 182, 187, 187, 189, 190, 193, 193, 193, 193, 193, 196, 210, 212, 215, 217, 221, 222, 222, 222], "highest_longitudinal_frequency_at_gamma_cm-1": 225, "frequencies_at_zone_boundary_cm-1": {"q = (0, 0, 1/2)": [13, 13, 13, 13, 22, 22, 28, 28, 30, 30, 32, 32, 34, 34, 35, 35, 35, 35, 38, 38, 41, 41, 48, 48, 53, 53, 56, 56, 61, 61, 63, 63, 66, 66, 66, 66, 73, 73, 75, 75, 75, 75, 95, 95, 100, 100, 106, 106, 110, 110, 115, 115, 133, 133, 137, 137, 141, 141, 142, 142, 144, 144, 150, 150, 153, 153, 160, 160, 162, 162, 165, 165, 171, 171, 173, 173, 184, 184, 188, 188, 190, 190, 193, 193, 193, 193, 195, 195, 213, 213, 218, 218, 222, 222, 224, 224], "q = (1/2, 0, 0)": [17, 17, 17, 17, 25, 25, 27, 27, 30, 30, 32, 32, 33, 33, 33, 33, 36, 36, 38, 38, 42, 42, 44, 44, 54, 54, 58, 58, 61, 61, 62, 62, 66, 66, 66, 66, 72, 72, 73, 73, 75, 75, 96, 96, 100, 100, 106, 106, 109, 109, 119, 119, 135, 135, 137, 137, 141, 141, 142, 142, 147, 147, 151, 151, 157, 157, 160, 160, 162, 162, 163, 163, 171, 171, 174, 174, 182, 182, 188, 188, 190, 190, 193, 193, 193, 193, 199, 199, 212, 212, 217, 217, 222, 222, 223, 223], "q = (1/2, 0, 1/2)": [18, 18, 20, 20, 23, 23, 25, 25, 27, 27, 33, 33, 34, 34, 35, 35, 36, 36, 38, 38, 42, 42, 44, 44, 53, 53, 57, 57, 61, 61, 62, 62, 66, 66, 67, 67, 72, 72, 73, 73, 75, 75, 96, 96, 99, 99, 106, 106, 110, 110, 117, 117, 135, 135, 137, 137, 141, 141, 142, 142, 147, 147, 151, 151, 158, 158, 158, 158, 161, 161, 164, 164, 171, 171, 173, 173, 183, 183, 186, 186, 193, 193, 193, 193, 193, 193, 195, 195, 213, 213, 217, 217, 222, 222, 223, 223], "q = (0, 1/2, 0)": [37, 37, 39, 39, 44, 44, 45, 45, 48, 48, 50, 50, 50, 50, 51, 51, 57, 57, 58, 58, 59, 59, 60, 60, 63, 63, 68, 68, 73, 73, 74, 74, 75, 75, 76, 76, 87, 87, 87, 87, 96, 96, 98, 98, 106, 106, 109, 109, 118, 118, 122, 122, 137, 137, 138, 138, 148, 148, 148, 148, 152, 152, 153, 153, 154, 154, 154, 154, 163, 163, 164, 164, 168, 168, 169, 169, 180, 180, 180, 180, 185, 185, 186, 186, 206, 206, 206, 206, 207, 207, 207, 207, 217, 217, 218, 218], "q = (0, 1/2, 1/2)": [37, 37, 38, 38, 43, 43, 45, 45, 48, 48, 49, 49, 51, 51, 51, 51, 57, 57, 58, 58, 59, 59, 60, 60, 64, 64, 66, 66, 73, 73, 74, 74, 76, 76, 77, 77, 85, 85, 88, 88, 97, 97, 97, 97, 107, 107, 109, 109, 119, 119, 121, 121, 137, 137, 138, 138, 147, 147, 148, 148, 152, 152, 153, 153, 154, 154, 155, 155, 163, 163, 164, 164, 168, 168, 169, 169, 180, 180, 180, 180, 185, 185, 185, 185, 206, 206, 206, 206, 207, 207, 207, 207, 217, 217, 218, 218], "q = (1/2, 1/2, 0)": [38, 38, 38, 38, 44, 44, 44, 44, 50, 50, 50, 50, 50, 50, 50, 50, 57, 57, 57, 57, 60, 60, 60, 60, 65, 65, 65, 65, 74, 74, 74, 74, 74, 74, 74, 74, 89, 89, 89, 89, 96, 96, 96, 96, 108, 108, 108, 108, 121, 121, 121, 121, 136, 136, 136, 136, 146, 146, 146, 146, 153, 153, 153, 153, 156, 156, 156, 156, 164, 164, 164, 164, 168, 168, 168, 168, 180, 180, 180, 180, 185, 185, 185, 185, 206, 206, 206, 206, 207, 207, 207, 207, 217, 217, 217, 217], "q = (1/2, 1/2, 1/2)": [38, 38, 38, 38, 44, 44, 44, 44, 50, 50, 50, 50, 50, 50, 50, 50, 57, 57, 57, 57, 61, 61, 61, 61, 64, 64, 64, 64, 73, 73, 73, 73, 76, 76, 76, 76, 89, 89, 89, 89, 96, 96, 96, 96, 108, 108, 108, 108, 120, 120, 120, 120, 136, 136, 136, 136, 146, 146, 146, 146, 153, 153, 153, 153, 156, 156, 156, 156, 164, 164, 164, 164, 168, 168, 168, 168, 180, 180, 180, 180, 185, 185, 185, 185, 206, 206, 206, 206, 207, 207, 207, 207, 217, 217, 217, 217]}, "dispersion_cm-1": {"(ζ, 0, 0)": {"ζ = 0": [0, 0, 0, 20, 20, 25, 29, 29, 30, 31, 32, 32, 35, 35, 35, 35, 37, "…", 217, 217, 221, 222, 222, 223], "ζ = 1/4*": [9, 9, 14, 20, 23, 24, 26, 27, 30, 30, 32, 32, 33, 33, 35, 36, "…", 217, 217, 221, 222, 223, 223], "ζ = 1/2": [17, 17, 17, 17, 25, 25, 27, 27, 30, 30, 32, 32, 33, 33, 33, 33, 36, 36, 38, 38, 42, 42, 44, 44, 54, 54, 58, 58, 61, 61, "…", 199, 199, 212, 212, 217, 217, 222, 222, 223, 223]}, "(0, ζ, 0)": {"ζ = 0": [0, 0, 0, 20, 20, 25, 29, 29, 30, 31, 32, 32, 35, 35, 35, 35, 37, "…", 215, 217, 221, 222, 222, 222], "ζ = 1/4*": [24, 28, 28, 29, 33, 35, 35, 37, 39, 42, 42, 43, 45, 46, 49, "…", 210, 217, 218, 219, 219], "ζ = 1/2": [37, 37, 39, 39, 43, 43, 45, 45, 48, 48, 50, 50, 50, 50, 51, 51, 57, 57, 58, 58, 59, 59, 60, 60, 63, 63, 68, 68, 73, 73, "…", 206, 206, 207, 207, 207, 207, 217, 217, 218, 218]}, "(0, 0, ζ)": {"ζ = 0": [0, 0, 0, 20, 20, 25, 29, 29, 30, 31, 32, 32, 35, 35, 35, 35, 37, "…", 218, 221, 222, 222, 225], "ζ = 1/4*": [7, 7, 12, 18, 18, 26, 27, 30, 31, 32, 32, 33, 33, 34, 34, 35, "…", 218, 221, 222, 223, 225], "ζ = 1/2": [13, 13, 13, 13, 22, 22, 28, 28, 31, 31, 32, 32, 34, 34, 35, 35, 35, 35, 38, 38, 41, 41, 48, 48, 53, 53, 56, 56, 61, 61, "…", 195, 195, 213, 213, 218, 218, 222, 222, 224, 224]}}, "density_of_states": {"bin_width_cm-1": 20, "percent_of_modes": [1, 9, 16, 13, 8, 7, 5, 13, 10, 8, 10, 1]}, "mean_frequency_cm-1": 116, "mean_frequency_by_element_cm-1": {"Bi": 76, "In": 115, "Se": 136, "I": 76}, "debye_temperature_of_the_mean_frequency_K": 222, "widest_gap_cm-1": 0, "zero_point_energy_meV_per_atom": 21.5, "vibrational_free_energy_meV_per_atom": {"50 K": 20, "100 K": 12, "200 K": -17, "298 K": -57, "600 K": -225, "1000 K": -509}, "vibrational_entropy_J_per_K_mol_atoms": {"50 K": 8.8, "100 K": 19.8, "200 K": 34.8, "298 K": 44.3, "600 K": 61.4, "1000 K": 74.1}, "isochoric_heat_capacity_J_per_K_mol_atoms": {"50 K": 12.1, "100 K": 19.4, "200 K": 23.2, "298 K": 24.1, "600 K": 24.7, "1000 K": 24.9}, "isochoric_specific_heat_at_298_K_J_per_g_K": 0.219, "mean_on_site_force_constant_N_per_m": {"Bi": 100, "In": 120, "Se": 99, "I": 57}, "rms_displacement_along_one_axis_at_298_K_Å": null, "rms_displacement_along_one_axis_at_0_K_Å": null, "rms_displacement_by_axis_at_298_K_Å": null}, "structure": {"cell": {"a": 13.706, "b": 4.102, "c": 16.82}, "sites": [["Bi", "4c", 0.0392, 0.25, 0.1116], ["In", "4c", 0.243, 0.25, 0.4981], ["In", "4c", 0.3929, 0.25, 0.8624], ["Se", "4c", 0.1074, 0.25, 0.9601], ["Se", "4c", 0.2204, 0.25, 0.3348], ["Se", "4c", 0.3236, 0.25, 0.6426], ["Se", "4c", 0.3854, 0.25, 0.0176], ["I", "4c", 0.0625, 0.25, 0.7226]], "relaxed_in": "r²SCAN+rVV10", "starting_structure": "a calculated one from the Materials Project"}, "ground_state": {"method": "r²SCAN+rVV10", "program": "dft", "energy_above_hull_meV_per_atom": 0, "magnetic_order": "none"}, "notes_on_the_results": {"notes": ["No mode is imaginary at the wavevectors that were calculated. Between them the interpolation dips to 9i cm⁻¹ in a few modes, which is probably its own error.", "The zone's boundary is listed only where a wave doubles the cell. The softest mode there has 35% of its kinetic energy on Se, 28% on Bi, 27% on In and 11% on I, and moves the atoms mostly along b.", "The spectrum has no gap wider than 6 cm⁻¹.", "The displacements are unsettled and may be far off, and the sums at 50 to 200 K are less sure than the rest, since they rest on the longest waves, which the interpolation makes too soft.", "The dispersion's lines are in the reciprocal axes of the conventional cell, and run from Γ up to the wave that doubles the primitive cell. A point with * is interpolated, which is least sure for the lowest branches, and can make a real mode imaginary. At ζ = 0 the longitudinal modes have their shift for that direction. On a superlattice under 10 Å across, a low mode with * can be off by half or more, as one was in our test of HfVGe. Here the interpolation may well make the lowest modes too soft. Only the lowest and the highest modes are listed, and … stands for the rest.", "The remaining notes are on the crystal's structure and ground state.", "The ground state's band edges weren't searched for again with spin–orbit coupling, so its gap with that may be too wide."]}, "run_times": {"this_property": ["r²SCAN+rVV10 single point, 129 runs: from 18 s (32 atoms, 32 k-points) to 5.2 min (64 atoms, 16 k-points) on 16 vCPUs, summing to 5.1 h.", "r²SCAN DFPT permittivity and Born charges with their ground state (32 atoms, 20 k-points, 90-point k-mesh for the density and further k-points of its own for the field's response): 7.5 min on 16 vCPUs (Intel Xeon).", "phonopy, phonon spectrum and thermal properties from given force constants (32 atoms): 14 s on 4 vCPUs (Intel Xeon).", "phonopy, phonon density of states from given force constants (32 atoms): 3 s on 4 vCPUs (Intel Xeon).", "phonopy, phonon dispersion from given force constants (32 atoms): 3 s on 4 vCPUs (Intel Xeon).", "Together these used 83 vCPU-hours."]}}